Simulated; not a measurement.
{"formula": "Y5Pd4Ag", "space_group": "P4/mmm", "property": "electric field gradients and quadrupole couplings", "method": {"name": "r²SCAN", "program": "dft", "known_error": "In our tests on 74 crystals, 83 quadrupole couplings of various elements lay typically 10% from the measured ones, and within 25% four times in five, though small ones can be far off."}, "caution": "Some of these results are doubtful; see the notes after them.", "values": {"sites": null}, "structure": {"cell": {"a": 3.513, "c": 17.734}, "sites": [["Y", "1a", 0, 0, 0], ["Y", "2g", 0, 0, 0.1965], ["Y", "2g", 0, 0, 0.3924], ["Pd", "2h", 0.5, 0.5, 0.0983], ["Pd", "2h", 0.5, 0.5, 0.2961], ["Ag", "1d", 0.5, 0.5, 0.5]], "relaxed_in": "r²SCAN", "starting_structure": "a calculated one from the Alexandria database"}, "ground_state": {"method": "r²SCAN", "program": "dft", "energy_above_hull_meV_per_atom": 29, "magnetic_order": "none"}, "notes_on_the_results": {"notes": ["The gradients are for atoms at rest. Vzz is the tensor's principal value of largest size, in 10²¹ V/m², and η its asymmetry. C_Q is the size of eQVzz/h, for ¹⁰⁵Pd, which has spin 5/2 and Q = +660 mb (Stone, IAEA, INDC(NDS)-0833, 2021). A site's number counts its element's sites in the structure's order. None is given as a value, since a gradient at Pd didn't settle.", "At Pd1, Vzz = −0.21 along c and η = 0, so ¹⁰⁵Pd has C_Q = 3.38 MHz and its highest NQR line at 1.01 MHz. A coarser mesh of k-points changes it by 23%.", "The gradient at Pd2 didn't settle, since its Vzz of about −0.12 changes by 0.08 on a coarser mesh of k-points.", "By Löwdin's projections, Pd1's d orbitals hold 9.32 electrons, and dxy + dx²−y² − (dxz + dyz)/2 − dz² is 0.00, with z along the axis of Vzz. These counts move charge from anions to cations, so they compare only between sites with like neighbours, and to about 0.03 electron. A positive imbalance makes Vzz more positive, but uneven p orbitals, which aren't counted, often outweigh it.", "Vzz at other sites: Y1 +0.50, Y2 +0.47, Y3 −0.79, Ag +1.13. Vzz at Y1 is unsure, since it changes much with the k-points.", "At another element's site that isn't called unsure, a coarser mesh of k-points may change the gradient by up to a quarter, or by 0.04 × 10²¹ V/m² where it is small."]}, "run_times": {"this_property": ["r²SCAN single point with electric field gradients, 2 runs (10 atoms): 10 s (900 k-points) and 18 s (1,944 k-points) on 16 vCPUs (AMD EPYC).", "r²SCAN single point (10 atoms, 392 k-points): 25 s on 4 vCPUs (AMD EPYC).", "Together these used 9.1 vCPU-minutes."]}}